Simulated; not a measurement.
{"formula": "Hg2TeSe", "space_group": "R3m", "property": "Bader charges", "method": {"name": "r²SCAN+rVV10, with Bader's analysis of the density", "program": "our DFT code", "known_error": "In our tests on over 100 crystals, our DFT code's and VASP's mean charges of an element differed by 0.01 e in the median, and by about 0.3 e at most, in perchlorates, where our DFT code's match a calculation with all the electrons."}, "notes": ["Sites are numbered by element in the order of the structure's list, and are given only where an element's atoms differ by 0.05 e or more.", "A Bader charge is not an oxidation state: in a salt it's usually smaller, and in an alloy it also counts how the atoms share the space.", "Our own script averages the atoms' charges, and gives any maximum of the density on a bond between two like atoms of a non-metal or metalloid to those atoms.", "Electrons between the atoms, as in an electride, count as an atom's unless the density has a maximum there.", "The values leave out spin–orbit coupling."], "caution": "The crystal's structure or ground state is in some doubt; see the notes after the results.", "values": {"mean_charges_e": {"Hg": 0.29, "Te": -0.15, "Se": -0.43}, "charges_of_unlike_sites_e": {"Hg1": 0.21, "Hg2": 0.37}, "mean_basin_volumes_Å3": {"Hg": 28.7, "Te": 38.0, "Se": 31.9}}, "structure": {"cell": {"a": 4.484, "c": 21.947}, "sites": [["Hg", "3a", 0, 0, 0], ["Hg", "3a", 0, 0, 0.4906], ["Te", "3a", 0, 0, 0.6192], ["Se", "3a", 0, 0, 0.1208]], "relaxed_in": "r²SCAN+rVV10", "starting_structure": "a calculated one from the Materials Project"}, "ground_state": {"method": "r²SCAN+rVV10", "program": "our DFT code", "energy_above_hull_meV_per_atom": 28, "magnetic_order": "none"}, "notes_on_the_results": {"notes": ["The remaining notes are on the crystal's structure and ground state.", "Another structure of this formula, one from Alexandria in space group I-42d, lies 11 meV per atom below the crystal.", "The ground state's bands, in r²SCAN+rVV10, touch or overlap only slightly, and that functional can close a real gap."]}, "run_times": {"this_property": ["Our DFT code, r²SCAN+rVV10 single point with Bader charges (4 atoms, 1,728 k-points): 36 s on 4 vCPUs (AMD EPYC)."]}}